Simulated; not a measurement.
{"formula": "BaAu6Ge3", "space_group": "R3", "property": "orbital make-up of the electronic states", "method": {"name": "r²SCAN, with Löwdin's projections of the states", "program": "our DFT code", "known_error": "In our tests on 61 crystals, our DFT code and VASP agreed within 0.05 eV on a centre and 1 point on a share nine times in ten, but another choice of orbitals often changes a share by 10 to 60% of itself, and typically moves a centre by 0.1 eV, or by 0.3 for an early metal's d and 0.7 for a metal's p."}, "notes": ["Our DFT code projects the states on free atoms' orbitals, made orthogonal by Löwdin's method, and our own script averages over energy, so counts and shares are approximate.", "A shell's centre is the mean energy of the middle 80% of its filled states, over all its element's atoms, and its marks are the means around their 10% and 90% points. Its count includes its share of the bonds, so a formally empty shell has one too.", "Energies are from the Fermi level, and states are counted down to −12 eV, or −17 for Ba 5p, Ge 4s and Ge 4p. A shell may have gaps between its marks, so its centre is a mean and needn't be a level. Weight in a distant band can pull a mark far out, and the centre too.", "Densities of states are of both spins, and are converged to about 5%, except beside narrow peaks and in dips. Those at the Fermi level are averaged over about 0.1 eV, so beside a steep edge they take in its tail.", "The rest of the states lies in shells that aren't named, such as most elements' outer s, or in no orbital, as between the atoms. Most metals' empty p shells aren't projected on, so their neighbours' counts and shares take in part of that weight.", "The empty d shell of Ba is projected on for the shares, and not for the counts.", "The d shell of Ba is wide enough to take in part of the neighbours' states, so its weight at the Fermi level can be too high.", "These states are calculated without spin–orbit coupling, which would split Au 5d and Ba 5p."], "values": {"filled_shells": {"Ba 5p": {"electrons_per_atom": 6.0, "centre_eV": -13.79, "lower_mark_eV": -13.8, "upper_mark_eV": -13.0}, "Au 5d": {"electrons_per_atom": 9.7, "centre_eV": -4.78, "lower_mark_eV": -6.2, "upper_mark_eV": -3.4}, "Ge 4s": {"electrons_per_atom": 1.7, "centre_eV": -8.64, "lower_mark_eV": -10.8, "upper_mark_eV": -2.1}, "Ge 4p": {"electrons_per_atom": 3.0, "centre_eV": -3.65, "lower_mark_eV": -6.7, "upper_mark_eV": -0.5}}, "states_at_the_fermi_level_per_eV_per_atom": 0.44, "mean_states_per_eV_per_atom_in_ranges_from_the_fermi_level": {"−1.5 to 0 eV": 0.32, "−0.3 to 0 eV": 0.38, "0 to 0.3 eV": 0.39, "0 to 1.5 eV": 0.35}, "shares_at_the_fermi_level_percent": {"Ge 4p": 44, "Au 5d": 15, "Ba 5d": 13, "Ge 4s": 4, "the rest": 23}, "states_at_the_fermi_level_per_eV_per_atom_of_its_element": {"Ba 5d": 0.59, "Au 5d": 0.11, "Ge 4s": 0.054, "Ge 4p": 0.66}}, "structure": {"cell": {"a": 6.762, "c": 16.789}, "sites": [["Ba", "3a", 0, 0, 0], ["Au", "9b", 0.0099, 0.2586, 0.1764], ["Au", "9b", 0.1659, 0.3853, 0.3565], ["Ge", "3a", 0, 0, 0.298], ["Ge", "3a", 0, 0, 0.5446], ["Ge", "3a", 0, 0, 0.8103]], "relaxed_in": "r²SCAN", "starting_structure": "a calculated one from the Alexandria database"}, "ground_state": {"method": "r²SCAN", "program": "our DFT code", "energy_above_hull_meV_per_atom": 119, "magnetic_order": "none"}, "notes_on_the_results": {"notes": ["Within 1.5 eV of the Fermi level the density of states, per eV and atom and averaged over about 0.1 eV, is highest (0.51) at +1.00 eV. It stays above half of that from +0.78 to +1.23 eV. Within 1.5 eV of the Fermi level it is lowest (0.20) at +0.70 eV."]}, "run_times": {"this_property": ["Our DFT code, r²SCAN single point with density of states, 2 runs (10 atoms, 7×7×7 k-mesh, 12×12×12 k-mesh for the density of states): 97 s to 1.7 min each on 16 vCPUs (Intel Xeon).", "Of these, the runs added for the analysis of the shells (methods run: r²SCAN) used 26 vCPU-minutes.", "Of these, the runs added for the analysis of the Fermi level (methods run: r²SCAN) used 27 vCPU-minutes.", "A calculation may also rest on runs that weren't added for it."]}}